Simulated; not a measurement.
{"formula": "C11H9BrO4", "space_group": "P2_1", "property": "orbital make-up of the electronic states", "method": {"name": "r²SCAN+rVV10, with Löwdin's projections of the states", "program": "our DFT code", "known_error": "In our tests on 61 crystals, our DFT code and VASP agreed within 0.05 eV on a centre and 1 point on a share nine times in ten, but another choice of orbitals often changes a share by 10 to 60% of itself, and typically moves a centre by 0.1 eV, or by 0.3 for an early metal's d and 0.7 for a metal's p."}, "notes": ["Our DFT code projects the states on free atoms' orbitals, made orthogonal by Löwdin's method, and our own script averages over energy, so counts and shares are approximate.", "A shell's centre is the mean energy of the middle 80% of its filled states, over all its element's atoms, and its marks are the means around their 10% and 90% points. Its count includes its share of the bonds, so a formally empty shell has one too.", "What a shell has below the lowest energy that is counted, as in the 2s bands of N, O and F, is left out, so its count can be short.", "Energies are from the valence-band top, and states are counted down to −12 eV. A shell may have gaps between its marks, so its centre is a mean and needn't be a level. Weight in a distant band can pull a mark far out, and the centre too.", "The shares of the highest filled and the lowest empty state are means over any states that are degenerate with them. Those within 0.3 eV can differ, since a flatter band nearby can outweigh that state.", "The rest of the states lies in shells that aren't named, such as most elements' outer s, or in no orbital, as between the atoms.", "These states are calculated without spin–orbit coupling, which would split Br 4p.", "The remaining notes are on the crystal's structure and ground state.", "In a crystal of molecules, the gap in r²SCAN+rVV10 was typically 35 to 45% narrower than by G₀W₀ in our tests."], "values": {"filled_shells": {"C 2p": {"electrons_per_atom": 2.6, "centre_eV": -5.76, "lower_mark_eV": -9.9, "upper_mark_eV": -1.7}, "H 1s": {"electrons_per_atom": 0.7, "centre_eV": -6.13, "lower_mark_eV": -9.7, "upper_mark_eV": -3.3}, "O 2p": {"electrons_per_atom": 4.3, "centre_eV": -5.03, "lower_mark_eV": -9.1, "upper_mark_eV": -1.7}, "Br 4p": {"electrons_per_atom": 5.0, "centre_eV": -2.95, "lower_mark_eV": -6.2, "upper_mark_eV": -1.5}}, "shares_within_0.3_eV_of_the_valence_band_top_percent": {"C 2p": 60, "O 2p": 28, "Br 4p": 6, "H 1s": 4, "the rest": 1}, "shares_within_0.3_eV_of_the_conduction_band_bottom_percent": {"C 2p": 79, "O 2p": 15, "Br 4p": 2, "H 1s": 1, "the rest": 3}, "shares_of_the_highest_filled_state_percent": {"C 2p": 61, "O 2p": 27, "Br 4p": 7, "H 1s": 4, "the rest": 1}, "shares_of_the_lowest_empty_state_percent": {"C 2p": 80, "O 2p": 14, "Br 4p": 2, "H 1s": 1, "the rest": 3}}, "structure": {"cell": {"a": 3.79, "b": 11.102, "c": 11.752, "beta": 95.9}, "sites": [["C", "2a", 0.0257, 0, 0.3398], ["C", "2a", 0.066, 0.5988, 0.5989], ["C", "2a", 0.0713, 0.1035, 0.5154], ["C", "2a", 0.1116, 0.8661, 0.2033], ["C", "2a", 0.2385, 0.9086, 0.3901], ["C", "2a", 0.284, 0.0115, 0.5686], ["C", "2a", 0.3256, 0.5138, 0.1119], ["C", "2a", 0.3855, 0.6727, 0.9837], ["C", "2a", 0.3672, 0.9095, 0.5033], ["C", "2a", 0.4084, 0.469, 0.2296], ["C", "2a", 0.404, 0.033, 0.6873], ["H", "2a", 0.0064, 0.1799, 0.5667], ["H", "2a", 0.0802, 0.2991, 0.832], ["H", "2a", 0.102, 0.6812, 0.959], ["H", "2a", 0.2403, 0.6682, 0.6371], ["H", "2a", 0.3072, 0.8872, 0.1441], ["H", "2a", 0.3255, 0.1207, 0.717], ["H", "2a", 0.5122, 0.7607, 0.9855], ["H", "2a", 0.4644, 0.3377, 0.4607], ["H", "2a", 0.5003, 0.6126, 0.9241], ["O", "2a", 0.0717, 0.4748, 0.7717], ["O", "2a", 0.1646, 0.4574, 0.0345], ["O", "2a", 0.2878, 0.8225, 0.3097], ["O", "2a", 0.4494, 0.6261, 0.0985], ["Br", "2a", 0.2318, 0.3123, 0.2495]], "relaxed_in": "r²SCAN+rVV10", "starting_structure": "a measured one from the Crystallography Open Database"}, "ground_state": {"method": "r²SCAN+rVV10", "program": "our DFT code", "energy_above_hull_meV_per_atom": 308, "magnetic_order": "none"}, "notes_on_the_results": {"notes": ["The remaining notes are on the crystal's structure and ground state.", "Its volume ends 8% smaller than in the measured structure from which it began. The calculation leaves out thermal and zero-point expansion."]}, "run_times": {"this_property": ["Our DFT code, r²SCAN+rVV10 single point with density of states (50 atoms, 63 k-points, 375-point k-mesh for the density of states): 2.3 min on 16 vCPUs (AMD EPYC)."]}}